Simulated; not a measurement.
{"formula": "Sc3Ni7Ga2", "space_group": "R-3m", "property": "orbital make-up of the electronic states", "method": {"name": "r²SCAN, with Löwdin's projections of the states", "program": "our DFT code", "known_error": "In our tests on 61 crystals, our DFT code and VASP agreed within 0.05 eV on a centre and 1 point on a share nine times in ten, but another choice of orbitals often changes a share by 10 to 60% of itself, and typically moves a centre by 0.1 eV, or by 0.3 for an early metal's d and 0.7 for a metal's p."}, "notes": ["Our DFT code projects the states on free atoms' orbitals, made orthogonal by Löwdin's method, and our own script averages over energy, so counts and shares are approximate.", "A shell's centre is the mean energy of the middle 80% of its filled states, over all its element's atoms, and its marks are the means around their 10% and 90% points. Its count includes its share of the bonds, so a formally empty shell has one too.", "Energies are from the Fermi level, and states are counted down to −12 eV, or −17 for Sc 3d, Ga 4s and Ga 4p. A shell may have gaps between its marks, so its centre is a mean and needn't be a level. Weight in a distant band can pull a mark far out, and the centre too.", "Densities of states are of both spins, and are converged to about 5%, except beside narrow peaks and in dips. Those at the Fermi level are averaged over about 0.1 eV, so beside a steep edge they take in its tail.", "The rest of the states lies in shells that aren't named, such as most elements' outer s, or in no orbital, as between the atoms. Most metals' empty p shells aren't projected on, so their neighbours' counts and shares take in part of that weight.", "The d shell of Sc is wide enough to take in part of the neighbours' states, so its weight in the filled states and at the Fermi level can be too high."], "structure": {"cell": {"a": 4.948, "c": 23.027}, "sites": [["Sc", "3a", 0, 0, 0], ["Sc", "6c", 0, 0, 0.1404], ["Ni", "3b", 0, 0, 0.5], ["Ni", "18h", 0.1658, 0.8342, 0.2491], ["Ga", "6c", 0, 0, 0.3335]], "relaxed_in": "r²SCAN", "starting_structure": "a calculated one from the Alexandria database"}, "values": {"filled_shells": {"Sc 3d": {"electrons_per_atom": 1.9, "centre_eV": -2.28, "lower_mark_eV": -4.8, "upper_mark_eV": -0.5}, "Ni 3d": {"electrons_per_atom": 8.8, "centre_eV": -2.14, "lower_mark_eV": -3.6, "upper_mark_eV": -0.8}, "Ga 4s": {"electrons_per_atom": 1.2, "centre_eV": -7.36, "lower_mark_eV": -10.0, "upper_mark_eV": -2.5}, "Ga 4p": {"electrons_per_atom": 2.6, "centre_eV": -3.96, "lower_mark_eV": -7.6, "upper_mark_eV": -0.9}}, "states_at_the_fermi_level_per_eV_per_atom": 0.69, "mean_states_per_eV_per_atom_in_ranges_from_the_fermi_level": {"−1.5 to 0 eV": 1.29, "−0.3 to 0 eV": 0.58, "0 to 0.3 eV": 0.7, "0 to 1.5 eV": 0.83}, "shares_at_the_fermi_level_percent": {"Ni 3d": 54, "Sc 3d": 21, "Ga 4p": 8, "Ga 4s": 1, "the rest": 16}, "states_at_the_fermi_level_per_eV_per_atom_of_its_element": {"Sc 3d": 0.58, "Ni 3d": 0.63, "Ga 4s": 0.038, "Ga 4p": 0.33}}, "ground_state": {"method": "r²SCAN", "program": "our DFT code", "energy_above_hull_meV_per_atom": 34, "magnetic_order": "none"}, "notes_on_the_results": {"notes": ["Within 1.5 eV of the Fermi level the density of states, per eV and atom and averaged over about 0.1 eV, is highest (2.55) at −1.30 eV. Within 1.5 eV of the Fermi level it is lowest (0.50) at +0.50 eV."]}, "run_times": {"this_property": ["Our DFT code, r²SCAN single point with density of states (12 atoms, 9×9×9 k-mesh, 16×16×16 k-mesh for the density of states): 49 s on 16 vCPUs (AMD EPYC)."]}}